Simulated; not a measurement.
{"formula": "CsTl2NbBr8", "space_group": "P2/m", "property": "refractive index and optical absorption", "method": {"name": "r²SCAN+rVV10 by independent particles, moved to HSE06's gap, without excitons, local fields, phonons or spin–orbit coupling", "program": "dft", "known_error": "In our tests on 54 crystals with direct gaps over 1.2 eV, it missed the refractive index measured below the gap by 3% on average, while Abbe numbers were about a quarter too high, and absorption near the edge was often only half the measured."}, "notes": ["If p, d or f levels of Tl form a band edge, spin–orbit coupling mixes them, which can brighten a weak or forbidden transition, though not one that parity forbids, and can shrink the spread between polarisations.", "The onsets share the error of HSE06's gap. We have no test on such crystals, and in our tests on other compounds of early transition metals HSE06 was usually wider than the measured gap, mostly an edge of absorption, by 0.4 to 1.0 eV.", "In our tests on five halides of Tl or Pb, HSE06's gap with the coupling was 0.4 to 1.0 eV narrower than the measured one.", "Coordinates of k are in the reciprocal axes of the conventional cell."], "caution": "Some of these results are doubtful; see the notes after them.", "values": {"refractive_index_at_long_wavelengths": 2.45, "electronic_permittivity": 6.0, "refractive_index_at_589_nm": 2.1, "refractive_index_at_589_nm_by_polarisation": {"along c": 1.84, "along b": 2.02, "perpendicular to the bc plane": 2.54}, "birefringence_at_long_wavelengths": 0.416, "birefringence_at_589_nm": 0.702, "abbe_number": null, "onset_of_direct_absorption_at_1_per_μm_eV": 1.19, "onset_above_band_gap_eV": 0.03, "onset_of_direct_absorption_at_10_per_μm_eV": 1.44, "direct_absorption_at_589_nm_per_μm": 14, "efficiency_of_an_ideal_solar_cell_0.5_μm_thick_by_direct_absorption_percent": 32.3}, "structure": {"cell": {"a": 6.255, "b": 10.028, "c": 7.466, "beta": 115.7}, "sites": [["Cs", "1a", 0, 0, 0], ["Tl", "2k", 0, 0.2293, 0.5], ["Nb", "1b", 0, 0.5, 0], ["Br", "2m", 0.3384, 0, 0.7], ["Br", "2n", 0.2204, 0.5, 0.7884], ["Br", "4o", 0.2755, 0.3203, 0.2223]], "relaxed_in": "r²SCAN+rVV10", "starting_structure": "a calculated one from the Alexandria database"}, "ground_state": {"method": "r²SCAN+rVV10", "program": "dft", "energy_above_hull_meV_per_atom": 73, "magnetic_order": "none"}, "notes_on_the_results": {"notes": ["Every transition is moved up by 0.38 eV, which makes the least direct gap 1.17 eV, as in HSE06. That is also its band gap, to within 0.02 eV.", "The transition across r²SCAN+rVV10's least direct gap, at the zone-boundary point k = (0.5, 0, 0), is weak: its Kane energy 2|p|²/m is 0.40 eV, as a mean over polarisations. The first transition at that point whose mean Kane energy is 1 eV or more lies 2.09 eV higher.", "Some polarisation reaches 1 per μm at 1.17 eV, and at 1.58 eV all of them do, a spread of 0.41 eV. The first polarisation lies at 4° from c and the last perpendicular to the bc plane, 86° apart.", "Up to 8 eV, the mean ε₂, smoothed by 0.1 eV, has peaks of 5.8 at 1.7 eV, 3.2 at 3.0 eV, 5.4 at 6.0 eV and 5.1 at 7.0 eV.", "Light of 589 nm lies above the direct gap, so the index there is the real part of a complex one, which we haven't tested and which can change fast with the wavelength. The mean index rises by 0.3432 from 656 to 486 nm, for an Abbe number of 3.2, which doesn't count, since the crystal absorbs at or near those wavelengths.", "Sunlight (AM1.5G) offers 41.8 mA/cm² above the band gap of 1.16 eV, of which a film 500 nm thick on a mirror, with no reflection at its front, absorbs 40.4. With only the radiative loss of a perfect absorber with that gap, a film's efficiency would be 32.3%.", "The remaining notes are on the crystal's structure and ground state.", "At its size, the gap in r²SCAN+rVV10 is typically 20 to 40% too narrow, by our tests, and can be under half the real one."]}, "run_times": {"this_property": ["HSE06 single point with band energies (12 atoms, 40 k-points, bands at 6 k-points): 21 s on 32 vCPUs (Intel Xeon).", "HSE06 single point (12 atoms, 40 k-points): 18 s on 32 vCPUs (Intel Xeon).", "r²SCAN+rVV10 single point with independent-particle optics (12 atoms, 90 k-points, 129 bands, k·p interpolation between the k-points): 43 s on 16 vCPUs (Intel Xeon).", "r²SCAN+rVV10 single point with independent-particle optics (12 atoms, 90 k-points, 1 k-point for the optics, 26 empty bands): 24 s on 16 vCPUs (Intel Xeon).", "Together these used 39 vCPU-minutes."]}}